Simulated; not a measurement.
{"formula": "Ta3Pt4", "space_group": "I4/mmm", "property": "plasma frequency and Fermi velocity", "method": {"name": "r²SCAN", "program": "The DFT code and BoltzTraP2 26.3.1", "known_error": "In our tests on 28 metals, its plasma frequencies missed the measured ones by 13% in the median and were mostly too high, most of all in the magnets Fe and FeSn, at 1.7 and 2.6 times the measured."}, "notes": ["BoltzTraP2 interpolated the bands from 456 irreducible k-points. The sums over the Fermi surface are at 300 K, without spin–orbit coupling. The plasma frequency is Drude's, unscreened. All electrons are taken to have one mean free path λ, which isn't calculated. Correlations that make electrons heavier are left out."], "values": {"plasma_frequency_eV": 4.21, "rms_fermi_velocity_1e5_m_per_s": 5.31, "resistivity_times_mean_free_path_1e-16_ohm_m2": 15.3, "lowest_plasma_frequency_eV": 2.83, "highest_plasma_frequency_eV": 4.75, "resistivity_times_mean_free_path_along_best_axis_1e-16_ohm_m2": 12.3, "resistivity_times_mean_free_path_along_worst_axis_1e-16_ohm_m2": 30.5}, "structure": {"cell": {"a": 3.365, "c": 20.364}, "sites": [["Ta", "2a", 0, 0, 0], ["Ta", "4e", 0, 0, 0.2936], ["Pt", "4e", 0, 0, 0.1439], ["Pt", "4e", 0, 0, 0.4326]], "relaxed_in": "r²SCAN", "starting_structure": "a calculated one from the Alexandria database"}, "ground_state": {"method": "r²SCAN", "program": "dft", "energy_above_hull_meV_per_atom": 11, "magnetic_order": "none"}, "notes_on_the_results": {"notes": ["The plasma frequency is 4.75 eV in the ab plane and 2.83 along c, with a root mean square of 4.21.", "The resistivity times λ is 12.3 × 10⁻¹⁶ Ω m² in the ab plane and 30.5 along c, with a harmonic mean of 15.3."]}, "run_times": {"this_property": ["r²SCAN single point with band energies, 2 runs (7 atoms, 400 k-points): 12 s (bands at 72 k-points) and 18 s (bands at 198 k-points) on 4 vCPUs (AMD EPYC).", "r²SCAN single point with band energies, 3 runs (7 atoms, 400 k-points): from 10 s to 12 s (both of those: bands at 320 k-points) on 16 vCPUs (AMD EPYC), summing to 33 s.", "BoltzTraP2, band interpolation and Boltzmann transport, 3 runs (7 atoms, 4 bands): from 4 s (72 irreducible k-points) to 6 s (456 irreducible k-points) on 4 vCPUs (AMD EPYC), summing to 14 s.", "Together these used 12 vCPU-minutes."]}}